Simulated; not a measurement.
{"formula": "YH2", "space_group": "Fm-3m", "property": "relaxed structure and ground state", "method": {"name": "MS2", "program": "VASP 6.6.1", "in_general": "The crystal is relaxed with density functional theory in VASP, a plane-wave PAW code, using MS2, a meta-GGA functional, with spin. DFT starts from a learned potential's guess (PET-MAD or PET-OMat) where that lies near the starting structure, and from the starting structure too where the guess goes far. A few collinear magnetic orders are tried wherever a moment survives, and the relaxation keeps the starting symmetry unless such an order lowers it. All this is at 0 K, for perfectly ordered crystals, without zero-point energy, spin–orbit coupling, a Hubbard U or long-range dispersion forces. VASP gives the energies, forces and stresses, and our own optimiser moves the atoms and the cell, with the stress corrected for the finite cutoff. In our tests, runs on one structure settled in states up to 0.17 eV per atom apart, and volumes were up to 8% too small."}, "structure": {"cell": {"a": 5.188}, "sites": [["Y", "4a", 0, 0, 0], ["H", "8c", 0.25, 0.25, 0.25]], "relaxed_in": "MS2", "starting_structure": "a measured one from the Crystallography Open Database", "before_relaxation": {"space_group": "Fm-3m", "cell": {"a": 5.199}, "sites": [["Y", "4a", 0, 0, 0], ["H", "8c", 0.25, 0.25, 0.25]]}}, "values": {"volume_Å3_per_atom": 11.64, "density_g_per_cm3": 4.32, "formation_energy_eV_per_atom": -0.837, "band_gap_eV": 0.0, "magnetic_order": "none"}, "measured": ["Measured at an unlisted temperature: a = 5.199 Å (Wyckoff, Crystal Structures, volume 1, 1963; COD 9009050). The relaxed volume is 0.6% smaller."], "notes_on_the_results": {"notes": ["Relaxed YH₂: space group Fm-3m, 3 atoms in the primitive cell, 11.64 Å³ per atom, 4.32 g/cm³", "Neighbours: Y has 8 H at 2.25 Å and 12 Y at 3.67 Å [YH₈ cube]. H has 4 Y at 2.25 Å.", "Formation energy: −0.837 eV per atom, from hcp Y (space group P6_3/mmc, ferromagnetic in MS2, unlike the real metal) and H₂ molecules.", "Magnetism: no moments. No lower state came from starting with parallel spins. The first, coarse run had moments, which died in the relaxation.", "Band gap (MS2): none, so it is a metal. The density of states at the Fermi level, averaged over about 0.1 eV, is 0.22 per eV per atom."]}, "run_times": {"this_calculation": ["The learned potential PET-MAD, first guess at the structure, which DFT may not use (3 atoms): 15 s on 4 vCPUs (Intel Xeon).", "VASP, MS2 single point, 3 runs (3 atoms, light settings): from 15 s (9×9×9 k-mesh) to 44 s (9×9×9 k-mesh, spin-polarised) on 4 vCPUs (AMD EPYC), summing to 96 s.", "The learned potential PET-OMat, finite-difference Hessian to precondition DFT's relaxation, 3 runs (3 atoms): 7 to 14 s each on 4 vCPUs (AMD EPYC), summing to 32 s.", "VASP, MS2 relaxation, 3 runs (3 atoms, 3 steps): from 98 s to 3.5 min (both of those: 8×8×8 k-mesh, spin-polarised) on 4 vCPUs, summing to 7.0 min.", "VASP, MS2 single point with band energies (3 atoms, 11×11×11 k-mesh, bands at 108 k-points): 70 s on 4 vCPUs (AMD EPYC).", "Together these used 42 vCPU-minutes."]}}